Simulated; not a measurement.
{"series": "Responses to fields and strains: Hf0.5Zr0.5O2 with 2 X on cation sites and 1 anion vacancy, in a cell of 32 formula units, as a (001) film at +1% strain", "what_changes": "the element X", "about": "These values are gathered from the members' own records, and the series may have further members that aren't given here. A pair of members is compared in the methods that have both. The methods disagree on it if two put it in opposite orders, each by more than any stated margin, and it's otherwise too close to tell if one is within that margin. Signs are counted likewise. A percentage is null where the mean size is within the margin. Agreement between methods doesn't show that they're right.", "quantities": [{"quantity": "the polar phase's static permittivity normal to the film", "methods_and_checks": ["DFT, for one domain at 0 K, from structures that the learned potential PET-MAD proposed. Each functional has its own relaxations. Against measurements, the static permittivity of stress-free cells in r²SCAN+rVV10 had errors of −31 to +145% (8 values) in HfO2 and its alloys and −11 to +27% (6 values) in ZrO2 and its alloys."], "members": [{"member": "Al", "r²SCAN+rVV10": 29.6, "r²SCAN": 30.3, "PBEsol": 30.3, "LDA": 30.8}, {"member": "Y", "r²SCAN+rVV10": 25.3, "r²SCAN": 26.2, "PBEsol": 26.2, "LDA": 24.5}, {"member": "La", "r²SCAN+rVV10": 26.3, "r²SCAN": 27.4, "PBEsol": 27.3, "LDA": 25.4}, {"member": "Gd", "r²SCAN+rVV10": 25.6, "r²SCAN": 26.6, "PBEsol": 26.5, "LDA": 24.8}, {"member": "Ga", "r²SCAN+rVV10": 28.5, "r²SCAN": 29.3, "PBEsol": 29.3, "LDA": 28.2}, {"member": "Sc", "r²SCAN+rVV10": 24.9, "r²SCAN": 25.8, "PBEsol": 25.9, "LDA": 24.2}], "agreement": {"margin": 0.3, "all methods": {"on_each_member's_sign": {"agree": 6, "disagree": 0}, "on_each_pair's_order": {"agree": 13, "disagree": 0, "too_close_to_tell": 2}}, "r²SCAN against r²SCAN+rVV10": {"on_each_member's_sign": {"agree": 6, "disagree": 0}, "on_each_pair's_order": {"agree": 14, "disagree": 0, "too_close_to_tell": 1}, "mean_difference": 0.9, "mean_absolute_difference_as_percent_of_the_mean_size": 3.4, "mean_absolute_difference_in_changes_between_members_as_percent_of_their_mean_size": 7.7}, "PBEsol against r²SCAN+rVV10": {"on_each_member's_sign": {"agree": 6, "disagree": 0}, "on_each_pair's_order": {"agree": 13, "disagree": 0, "too_close_to_tell": 2}, "mean_difference": 0.883, "mean_absolute_difference_as_percent_of_the_mean_size": 3.3, "mean_absolute_difference_in_changes_between_members_as_percent_of_their_mean_size": 6.2}, "LDA against r²SCAN+rVV10": {"on_each_member's_sign": {"agree": 6, "disagree": 0}, "on_each_pair's_order": {"agree": 13, "disagree": 0, "too_close_to_tell": 2}, "mean_difference": -0.383, "mean_absolute_difference_as_percent_of_the_mean_size": 2.9, "mean_absolute_difference_in_changes_between_members_as_percent_of_their_mean_size": 35.8}}}, {"quantity": "the polar phase's e33, in C/m²", "methods_and_checks": ["DFT, for one domain at 0 K, from structures that the learned potential PET-MAD proposed. Each functional has its own relaxations. Signs are for an axis along the polarisation, as counted from the fluorite structure. This quantity wasn't checked against measurements in HfO2 or ZrO2."], "members": [{"member": "Al", "r²SCAN+rVV10": -1.48, "r²SCAN": -1.43, "PBEsol": -1.48, "LDA": -1.8}, {"member": "Y", "r²SCAN+rVV10": -1.69, "r²SCAN": -1.56, "PBEsol": -1.59, "LDA": -1.75}, {"member": "La", "r²SCAN+rVV10": -1.81, "r²SCAN": -1.71, "PBEsol": -1.73, "LDA": -1.88}, {"member": "Gd", "r²SCAN+rVV10": -1.77, "r²SCAN": -1.63, "PBEsol": -1.66, "LDA": -1.82}, {"member": "Ga", "r²SCAN+rVV10": -1.54, "r²SCAN": -1.47, "PBEsol": -1.5, "LDA": -1.58}, {"member": "Sc", "r²SCAN+rVV10": -1.61, "r²SCAN": -1.51, "PBEsol": -1.56, "LDA": -1.69}], "agreement": {"margin": 0.015, "all methods": {"on_each_member's_sign": {"agree": 6, "disagree": 0}, "on_each_pair's_order": {"agree": 12, "disagree": 3}}, "r²SCAN against r²SCAN+rVV10": {"on_each_member's_sign": {"agree": 6, "disagree": 0}, "on_each_pair's_order": {"agree": 15, "disagree": 0}, "mean_difference": 0.0983, "mean_absolute_difference_as_percent_of_the_mean_size": 6.0, "mean_absolute_difference_in_changes_between_members_as_percent_of_their_mean_size": 26.0}, "PBEsol against r²SCAN+rVV10": {"on_each_member's_sign": {"agree": 6, "disagree": 0}, "on_each_pair's_order": {"agree": 15, "disagree": 0}, "mean_difference": 0.0633, "mean_absolute_difference_as_percent_of_the_mean_size": 3.8, "mean_absolute_difference_in_changes_between_members_as_percent_of_their_mean_size": 31.4}, "LDA against r²SCAN+rVV10": {"on_each_member's_sign": {"agree": 6, "disagree": 0}, "on_each_pair's_order": {"agree": 12, "disagree": 3}, "mean_difference": -0.103, "mean_absolute_difference_as_percent_of_the_mean_size": 6.3, "mean_absolute_difference_in_changes_between_members_as_percent_of_their_mean_size": 62.0}}}, {"quantity": "the polar phase's d33 with its plane clamped, in pm/V", "methods_and_checks": ["DFT, for one domain at 0 K, from structures that the learned potential PET-MAD proposed. Each functional has its own relaxations. Signs are for an axis along the polarisation, as counted from the fluorite structure. This quantity wasn't checked against measurements in HfO2 or ZrO2."], "members": [{"member": "Al", "r²SCAN+rVV10": -3.92, "r²SCAN": -3.79, "PBEsol": -4.17, "LDA": -5.38}, {"member": "Y", "r²SCAN+rVV10": -4.68, "r²SCAN": -4.29, "PBEsol": -4.58, "LDA": -4.87}, {"member": "La", "r²SCAN+rVV10": -5.33, "r²SCAN": -5.02, "PBEsol": -5.26, "LDA": -5.55}, {"member": "Gd", "r²SCAN+rVV10": -5.03, "r²SCAN": -4.59, "PBEsol": -4.85, "LDA": -5.18}, {"member": "Ga", "r²SCAN+rVV10": -4.08, "r²SCAN": -3.93, "PBEsol": -4.18, "LDA": -4.22}, {"member": "Sc", "r²SCAN+rVV10": -4.31, "r²SCAN": -4.02, "PBEsol": -4.34, "LDA": -4.57}], "agreement": {"margin": 0.05, "all methods": {"on_each_member's_sign": {"agree": 6, "disagree": 0}, "on_each_pair's_order": {"agree": 11, "disagree": 4}}, "r²SCAN against r²SCAN+rVV10": {"on_each_member's_sign": {"agree": 6, "disagree": 0}, "on_each_pair's_order": {"agree": 15, "disagree": 0}, "mean_difference": 0.285, "mean_absolute_difference_as_percent_of_the_mean_size": 6.3, "mean_absolute_difference_in_changes_between_members_as_percent_of_their_mean_size": 22.3}, "PBEsol against r²SCAN+rVV10": {"on_each_member's_sign": {"agree": 6, "disagree": 0}, "on_each_pair's_order": {"agree": 14, "disagree": 0, "too_close_to_tell": 1}, "mean_difference": -0.005, "mean_absolute_difference_as_percent_of_the_mean_size": 2.7, "mean_absolute_difference_in_changes_between_members_as_percent_of_their_mean_size": 27.8}, "LDA against r²SCAN+rVV10": {"on_each_member's_sign": {"agree": 6, "disagree": 0}, "on_each_pair's_order": {"agree": 11, "disagree": 4}, "mean_difference": -0.403, "mean_absolute_difference_as_percent_of_the_mean_size": 8.8, "mean_absolute_difference_in_changes_between_members_as_percent_of_their_mean_size": 67.8}}}, {"quantity": "the tetragonal phase's static permittivity normal to the film, with its fourfold axis in the film's plane", "methods_and_checks": ["DFT, for one domain at 0 K, from structures that the learned potential PET-MAD proposed. Each functional has its own relaxations. Against measurements, the static permittivity of stress-free cells in r²SCAN+rVV10 had errors of −31 to +145% (8 values) in HfO2 and its alloys and −11 to +27% (6 values) in ZrO2 and its alloys."], "members": [{"member": "Al", "note": "In every method the tetragonal cell has distorted with the cell's own period, and only 30 to 42% of the Hf and Zr that could have eight bonds keep them. That can halve its permittivity.", "r²SCAN+rVV10": 32.4, "PBEsol": 32.0, "LDA": 30.4}, {"member": "Y", "note": "In every method the tetragonal cell has distorted with the cell's own period, and only 30 to 42% of the Hf and Zr that could have eight bonds keep them. That can halve its permittivity.", "r²SCAN+rVV10": 50.6, "r²SCAN": 44.8, "PBEsol": 43.7, "LDA": 44.2}, {"member": "Gd", "note": "In every method the tetragonal cell has distorted with the cell's own period, and only 27 to 53% of the Hf and Zr that could have eight bonds keep them. That can halve its permittivity.", "r²SCAN+rVV10": 38.0, "r²SCAN": 38.9, "PBEsol": 37.9, "LDA": 36.4}, {"member": "Ga", "note": "In every method the tetragonal cell has distorted with the cell's own period, and only 27 to 46% of the Hf and Zr that could have eight bonds keep them. That can halve its permittivity. The tetragonal phase's atoms moved further after its cell was relaxed, which leaves a stress of 0.3 GPa in r²SCAN+rVV10.", "LDA": 38.6}]}, {"quantity": "the monoclinic phase's static permittivity normal to the film, with its long axis (when stress-free) in the film's plane and its twofold axis in the film's plane", "methods_and_checks": ["DFT, for one domain at 0 K, from structures that the learned potential PET-MAD proposed. Each functional has its own relaxations. Against measurements, the static permittivity of stress-free cells in r²SCAN+rVV10 had errors of −31 to +145% (8 values) in HfO2 and its alloys and −11 to +27% (6 values) in ZrO2 and its alloys."], "members": [{"member": "Al", "r²SCAN+rVV10": 20.6, "r²SCAN": 20.9, "PBEsol": 21.5, "LDA": 20.5}, {"member": "Ga", "r²SCAN+rVV10": 20.8, "r²SCAN": 21.1, "PBEsol": 21.8, "LDA": 20.8}], "agreement": {"margin": 0.2, "all methods": {"on_each_member's_sign": {"agree": 2, "disagree": 0}, "on_each_pair's_order": {"agree": 0, "disagree": 0, "too_close_to_tell": 1}}, "r²SCAN against r²SCAN+rVV10": {"on_each_member's_sign": {"agree": 2, "disagree": 0}, "on_each_pair's_order": {"agree": 0, "disagree": 0, "too_close_to_tell": 1}, "mean_difference": 0.3, "mean_absolute_difference_as_percent_of_the_mean_size": 1.4, "mean_absolute_difference_in_changes_between_members_as_percent_of_their_mean_size": null}, "PBEsol against r²SCAN+rVV10": {"on_each_member's_sign": {"agree": 2, "disagree": 0}, "on_each_pair's_order": {"agree": 0, "disagree": 0, "too_close_to_tell": 1}, "mean_difference": 0.95, "mean_absolute_difference_as_percent_of_the_mean_size": 4.6, "mean_absolute_difference_in_changes_between_members_as_percent_of_their_mean_size": null}, "LDA against r²SCAN+rVV10": {"on_each_member's_sign": {"agree": 2, "disagree": 0}, "on_each_pair's_order": {"agree": 0, "disagree": 0, "too_close_to_tell": 1}, "mean_difference": -0.05, "mean_absolute_difference_as_percent_of_the_mean_size": 0.2, "mean_absolute_difference_in_changes_between_members_as_percent_of_their_mean_size": null}}}, {"quantity": "the monoclinic phase's static permittivity normal to the film, with its long axis (when stress-free) along the film's normal and its twofold axis in the film's plane", "methods_and_checks": ["DFT, for one domain at 0 K, from structures that the learned potential PET-MAD proposed. Each functional has its own relaxations. Against measurements, the static permittivity of stress-free cells in r²SCAN+rVV10 had errors of −31 to +145% (8 values) in HfO2 and its alloys and −11 to +27% (6 values) in ZrO2 and its alloys."], "members": [{"member": "Y", "r²SCAN+rVV10": 15.9, "r²SCAN": 16.4, "PBEsol": 16.6, "LDA": 15.6}, {"member": "La", "r²SCAN+rVV10": 16.8, "r²SCAN": 17.3, "PBEsol": 17.4, "LDA": 16.3}, {"member": "Gd", "r²SCAN+rVV10": 15.9, "r²SCAN": 16.5, "PBEsol": 16.7, "LDA": 15.6}, {"member": "Sc", "r²SCAN+rVV10": 15.8, "r²SCAN": 16.3, "PBEsol": 16.6, "LDA": 15.6}], "agreement": {"margin": 0.2, "all methods": {"on_each_member's_sign": {"agree": 4, "disagree": 0}, "on_each_pair's_order": {"agree": 3, "disagree": 0, "too_close_to_tell": 3}}, "r²SCAN against r²SCAN+rVV10": {"on_each_member's_sign": {"agree": 4, "disagree": 0}, "on_each_pair's_order": {"agree": 3, "disagree": 0, "too_close_to_tell": 3}, "mean_difference": 0.525, "mean_absolute_difference_as_percent_of_the_mean_size": 3.3, "mean_absolute_difference_in_changes_between_members_as_percent_of_their_mean_size": 10.0}, "PBEsol against r²SCAN+rVV10": {"on_each_member's_sign": {"agree": 4, "disagree": 0}, "on_each_pair's_order": {"agree": 3, "disagree": 0, "too_close_to_tell": 3}, "mean_difference": 0.725, "mean_absolute_difference_as_percent_of_the_mean_size": 4.5, "mean_absolute_difference_in_changes_between_members_as_percent_of_their_mean_size": 23.3}, "LDA against r²SCAN+rVV10": {"on_each_member's_sign": {"agree": 4, "disagree": 0}, "on_each_pair's_order": {"agree": 3, "disagree": 0, "too_close_to_tell": 3}, "mean_difference": -0.325, "mean_absolute_difference_as_percent_of_the_mean_size": 2.0, "mean_absolute_difference_in_changes_between_members_as_percent_of_their_mean_size": 30.0}}}]}